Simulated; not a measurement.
{"subject": "A step of wet etching: the Ga–N bond of Ga(OH)₂(H₂O)–NHGa(OH)₂(H₂O), attacked in water by acetic acid, with 3 further water molecules", "context": "The cluster is a free molecule that stands for one site of GaN, with no lattice to hold it. A metal starts with at most four neighbours here, fewer than it has in many solids, and so may react far more easily than its film. Its levels include its uptake of water, which is taken to be fast, so they aren't like for like with a nonmetal's. It can take up only the case's own few waters, which it shares with any second metal, so it may still have too few. The etchant is met in etchants and developers with acetic acid. Clusters and etchants are crossed systematically, so this needn't be a workable etch, and one step's rate isn't a film's etch rate.", "cluster_smiles": "[OH][Ga]([OH])(<-[OH2])[NH:2][Ga:1]([OH])([OH])<-[OH2]", "etchant_smiles": "[OH:3]C(C)=O", "numbered_atoms": "1 is the centre, 2 leaves it, and 3 or an atom like it attacks. Protons on N, O, S and halogens are free to move, so the names are of the starting forms.", "total_charge": 0, "method": {"search": "A learned potential (OrbMol-v2), with a correction for the solvent that we fitted to DFT, searched at random for the complexes, intermediates and saddles, with protons passing directly or by way of the other molecules. It kept only paths on which the named etchant breaks the named bond, though a water may bind the centre too, and which leave the cluster's other bonds whole. So an attack by another of the molecules, on another bond or on a capping group may be faster. It also left out structures with a further bridge to a metal, which can be much lower. Most of that search ran on a quicker network that we taught to copy the potential, which then refined the lowest. A second search tried more of the waters on each metal, and other ways of sharing them and their protons, at the minima and saddles of the likelier paths, and a third did so again at those that then seemed to decide the barrier. DFT converged those that seemed clearly lower, and ωB97M-V chose among them. B3LYP-D4 binds each of a metal's ligands about 10 kJ/mol more weakly than ωB97M-V. That, and its liking for H₃O⁺, were then allowed for in choosing those forms, the paths and the side wells. All structures are closed shells, so no path by way of radicals, or of the solid's own electrons and holes, was searched.", "structures_and_vibrations": "B3LYP-D4 in PySCF, in a C-PCM continuum of water with SMD's radii (but at least 2 Å for metals), then converged the lowest candidates, followed each saddle downhill to both its ends by relaxations in short steps, and gave the vibrations, by differences of its forces. Its basis is def2-SVP on H to F, and def2-TZVP on heavier atoms without the main groups' f functions, with diffuse functions on N, chalcogens and halogens. Every structure, vibration and energy here is from DFT or beyond. ", "energies": "Final energies are single points by PySCF, in the def2-TZVPD basis with density fitting, in SMD's continuum of water at 25 °C, with SMD18's radii for Br and I and at least 2 Å for each metal. Elements past Kr have def2's scalar-relativistic core potentials, and there is no other relativity, no spin–orbit coupling and no counterpoise correction. The second continuum is C-PCM, with 1.2 times the van der Waals radii (1.32 Å for H, and at least 2.4 Å for metals) and no surface tensions. The values in a vacuum are on the same structures. There most ions with two or more negative charges don't bind their last electrons, which only the basis holds in. CCSD(T) is a composite estimate of its basis limit in a vacuum, with ωB97M-V's solvation energy added: Hartree–Fock in quadruple zeta, MP2's correlation extrapolated from triple and quadruple zeta (both by PySCF), and Psi4's DLPNO-CCSD(T) less its local MP2 in triple zeta, with its normal cut-offs, but for a tight one on pairs and looser ones on triples. The bases are jun-cc-pV(n+d)Z for H, B to F and Al to Cl, cc-pwCVnZ for the d block, and aug-cc-pwCVnZ less its highest diffuse shell for the heavier p block, with core potentials from Cu on. The d block's outer cores and the heavier p block's d shells are correlated, and other cores are frozen. On 14 small reactions of ours, the local approximation was 0.014 eV (0.6% of their mean size) from canonical CCSD(T) on average, and at most 0.04 eV (3%), and bound every complex a little too weakly.", "charges_and_bond_orders": "Charges, Wiberg's bond orders (both in intrinsic atomic orbitals) and frontier levels are ωB97M-V's in SMD. Atoms are numbered by their lines in that point's own structure, and angles are in degrees.", "free_energies": "A free energy adds to each method's energy the zero-point and thermal terms of a rigid rotor and harmonic oscillator, with Grimme's free-rotor entropy for soft modes, at 1 mol/L. Each state is the lowest arrangement that was found for it, with no symmetry number or entropy of conformers, so values are for one bond. Changes of conformer and of hydrogen bonds, the moves of protons away from an intermediate's centre or within the reactants' and products' complexes, and a metal's uptake of water are all taken to be fast.", "barriers_and_rates": "The barrier is the largest rise in free energy along the path, from the separate reactants, their complex, or any intermediate that is reached before that rise's top. B3LYP-D4, with estimated thermal terms, judges which minima off the path are so reached. But where such a minimum seemed deep enough to raise the barrier, and its way in lay within about 30 kJ/mol of that top, ωB97M-V at 25 °C settles it for all methods. Every method's barrier is along the path that is lowest by ωB97M-V, which needn't be its own lowest. Rates are Eyring's, with no tunnelling or recrossing. The continuum is that of pure water at 25 °C at every temperature, which is a rough stand-in for a hot or concentrated bath, and its own entropy is counted in the energy. Bringing molecules together costs a gas's entropy here, so a barrier from the separate reactants probably grows too fast with temperature, by roughly 15 kJ/mol in 100 K, and these rates give no reliable activation energy."}, "known_errors": "These calculations missed their check against measurements, in every method. On 31 measured rates of molecules in water, ωB97M-V's barriers are 13 kJ/mol (17%) off on average, which is over a hundredfold in rate. It orders 49 of 53 clearly different pairs of molecules' rates rightly, but its differences are about as far off as the measured ones are large. Against 19 etch rates of Si, Ge and their compounds, each taken as one site's barrier, it's 27 kJ/mol (30%) off, and orders only 16 of 21 clear pairs rightly, so it doesn't predict selectivities. Its 22 activation energies are 30 kJ/mol (51%) too low on average. No molecule tested an oxidation, fluoride's attack on Si, or any bond of Si or Ge but Si–O, and nothing tested HfO₂, ZrO₂, a low-k film or any III–V compound but AlN. For metals, ωB97M-V's barriers are 15 kJ/mol (29%) too low on average for eight exchanges on dissolved Al and Ga. Against nine etch rates of metals' oxides they are 44 (54%) too low, and order only 8 of 14 clear pairs rightly. In our own tests, three new searches in place of the one, with an earlier and less thorough way of following them up, moved 102 barriers by 4 kJ/mol (6%) on average, 13 of them by over 10, and by at most 26. Converging and vibrating the structures again in a triple-zeta basis on every atom moved 21 smaller cases' barriers by 1.2 kJ/mol (1.4%) on average, and by at most 4. The forces leave out the grid's response. Adding it, on a finer grid, moved 34 structures' free energies by 0.3 kJ/mol on average (0.4% of a typical barrier), and by at most 3.", "separate_reactants": {"about": "The zero of every level is the cluster alone at 1 mol/L, and the etchant together with its waters at 1 mol/L, each in the continuum. The cluster's form has NH₂(Ga)(Ga) and OH(Ga) in place of the named form's NH(Ga)(Ga) and OH₂(Ga), since none was found that is clearly lower by ωB97M-V. Its metal has taken up no more water there, so the other levels include any that it then binds.", "cluster": {"centre": "Ga6", "centre's_charge": 1.39, "centre's_neighbours": [{"atoms": "Ga6–N5", "group": "NH₂(Ga), which leaves", "length_ang": 1.963, "bond_order": 0.54, "charge": -0.96, "hydrogen_bonds_accepted": 0}, {"atoms": "Ga6–O7", "group": "OH₂", "length_ang": 1.975, "bond_order": 0.42, "charge": -0.71, "hydrogen_bonds_accepted": 0, "angle_from_the_leaving_atom": 96}, {"atoms": "Ga6–O8", "group": "OH", "length_ang": 1.833, "bond_order": 0.71, "charge": -0.95, "hydrogen_bonds_accepted": 0, "angle_from_the_leaving_atom": 109}, {"atoms": "Ga6–O9", "group": "OH", "length_ang": 1.825, "bond_order": 0.74, "charge": -0.92, "hydrogen_bonds_accepted": 0, "angle_from_the_leaving_atom": 119}], "highest_filled_eV": -10.765, "lowest_empty_eV": 0.337}, "etchant_with_its_waters": {"molecules": "C₂H₄O₂ + 3 H₂O", "highest_filled_eV": -10.681}}, "mechanism": "binding first: the metal takes a new group, beside its waters or in place of one, and the bond breaks afterwards", "lowest_path_found": [{"point": "the reactants' complex", "molecules": "Ga₂H₁₁NO₇ + C₂H₄O₂ + 2 H₂O", "free_energy_at_25_C_kJ_per_mol": {"ωB97M-V": -9.2, "PBE0-D3(BJ)": -9.8, "r²SCAN-D4": -18.4, "LC-ωPBE-D3(BJ)": -6.7, "ωB97M-V in C-PCM": -1.3}, "energy_without_thermal_terms_by_ωB97M-V_kJ_per_mol": -82.7, "centre": "Ga6", "centre's_charge": 1.34, "centre's_neighbours": [{"atoms": "Ga6–N5", "group": "NH₂(Ga), which leaves", "length_ang": 1.974, "bond_order": 0.52, "charge": -0.95, "hydrogen_bonds_accepted": 0}, {"atoms": "Ga6–O7", "group": "OH", "length_ang": 1.854, "bond_order": 0.69, "charge": -0.94, "hydrogen_bonds_accepted": 0, "angle_from_the_leaving_atom": 103}, {"atoms": "Ga6–O8", "group": "OH", "length_ang": 1.87, "bond_order": 0.63, "charge": -0.89, "hydrogen_bonds_accepted": 1, "angle_from_the_leaving_atom": 106}, {"atoms": "Ga6–O9", "group": "OH", "length_ang": 1.858, "bond_order": 0.64, "charge": -0.88, "hydrogen_bonds_accepted": 1, "angle_from_the_leaving_atom": 116}]}, {"point": "saddle 1", "what": "Between the two ends of its descents, Ga6–O13 forms and H34 moves from O13 to O3.", "unstable_mode_per_cm": "334i", "that_mode_mostly_changes": ["O3–H34", "O13–H34"], "free_energy_at_25_C_kJ_per_mol": {"ωB97M-V": 9.0, "PBE0-D3(BJ)": 7.4, "r²SCAN-D4": -0.5, "LC-ωPBE-D3(BJ)": 9.6, "ωB97M-V in C-PCM": 12.8}, "energy_without_thermal_terms_by_ωB97M-V_kJ_per_mol": -49.8, "centre": "Ga6", "centre's_charge": 1.3, "centre's_neighbours": [{"atoms": "Ga6–N5", "group": "NH₂(Ga), which leaves", "length_ang": 1.97, "bond_order": 0.53, "charge": -0.95, "hydrogen_bonds_accepted": 0}, {"atoms": "Ga6–O7", "group": "OH", "length_ang": 1.837, "bond_order": 0.72, "charge": -0.94, "hydrogen_bonds_accepted": 0, "angle_from_the_leaving_atom": 118}, {"atoms": "Ga6–O8", "group": "OH₂", "length_ang": 2.02, "bond_order": 0.4, "charge": -0.72, "hydrogen_bonds_accepted": 0, "angle_from_the_leaving_atom": 93}, {"atoms": "Ga6–O9", "group": "OH", "length_ang": 1.862, "bond_order": 0.63, "charge": -0.88, "hydrogen_bonds_accepted": 1, "angle_from_the_leaving_atom": 120}, {"atoms": "Ga6–O13", "group": "OH(C)", "length_ang": 2.343, "bond_order": 0.21, "charge": -0.54, "hydrogen_bonds_accepted": 0, "angle_from_the_leaving_atom": 81}], "other_changing_bonds": [{"atoms": "O3–H34", "length_ang": 1.296, "bond_order": 0.33}, {"atoms": "O13–H34", "length_ang": 1.134, "bond_order": 0.49}]}, {"point": "intermediate 1", "what": "an intermediate with the bond whole, and a new group other than water on the metal", "molecules": "Ga₂C₂H₁₃NO₈ + 3 H₂O", "free_energy_at_25_C_kJ_per_mol": {"ωB97M-V": -20.7, "PBE0-D3(BJ)": -21.9, "r²SCAN-D4": -29.9, "LC-ωPBE-D3(BJ)": -17.2, "ωB97M-V in C-PCM": -28.0}, "energy_without_thermal_terms_by_ωB97M-V_kJ_per_mol": -90.8, "centre": "Ga6", "centre's_charge": 1.33, "centre's_neighbours": [{"atoms": "Ga6–N5", "group": "NH₂(Ga), which leaves", "length_ang": 1.97, "bond_order": 0.53, "charge": -0.96, "hydrogen_bonds_accepted": 0}, {"atoms": "Ga6–O7", "group": "OH", "length_ang": 1.853, "bond_order": 0.67, "charge": -0.89, "hydrogen_bonds_accepted": 1, "angle_from_the_leaving_atom": 121}, {"atoms": "Ga6–O8", "group": "OH₂", "length_ang": 1.936, "bond_order": 0.47, "charge": -0.72, "hydrogen_bonds_accepted": 0, "angle_from_the_leaving_atom": 119}, {"atoms": "Ga6–O9", "group": "OH₂", "length_ang": 2.088, "bond_order": 0.34, "charge": -0.72, "hydrogen_bonds_accepted": 0, "angle_from_the_leaving_atom": 90}, {"atoms": "Ga6–O10", "group": "O(C)", "length_ang": 2.014, "bond_order": 0.43, "charge": -0.63, "hydrogen_bonds_accepted": 0, "angle_from_the_leaving_atom": 92}]}, {"point": "saddle 2", "what": "Between the two ends of its descents, Ga6–N5 breaks.", "unstable_mode_per_cm": "95i", "that_mode_mostly_changes": ["N5–Ga6"], "free_energy_at_25_C_kJ_per_mol": {"ωB97M-V": 33.5, "PBE0-D3(BJ)": 30.6, "r²SCAN-D4": 23.6, "LC-ωPBE-D3(BJ)": 40.8, "ωB97M-V in C-PCM": 26.2}, "energy_without_thermal_terms_by_ωB97M-V_kJ_per_mol": -40.1, "centre": "Ga6", "centre's_charge": 1.32, "centre's_neighbours": [{"atoms": "Ga6–N5", "group": "NH₂(Ga), which leaves", "length_ang": 3.013, "bond_order": 0.1, "charge": -0.99, "hydrogen_bonds_accepted": 0}, {"atoms": "Ga6–O7", "group": "OH", "length_ang": 1.834, "bond_order": 0.72, "charge": -0.93, "hydrogen_bonds_accepted": 0, "angle_from_the_leaving_atom": 73}, {"atoms": "Ga6–O8", "group": "OH", "length_ang": 1.865, "bond_order": 0.6, "charge": -0.86, "hydrogen_bonds_accepted": 1, "angle_from_the_leaving_atom": 78}, {"atoms": "Ga6–O9", "group": "OH", "length_ang": 1.881, "bond_order": 0.56, "charge": -0.83, "hydrogen_bonds_accepted": 2, "angle_from_the_leaving_atom": 85}, {"atoms": "Ga6–O13", "group": "O(C)", "length_ang": 1.941, "bond_order": 0.49, "charge": -0.64, "hydrogen_bonds_accepted": 0, "angle_from_the_leaving_atom": 171}]}, {"point": "the products' complex", "molecules": "GaC₂H₉O₆ + GaH₆NO₃ + 2 H₂O", "free_energy_at_25_C_kJ_per_mol": {"ωB97M-V": -35.2, "PBE0-D3(BJ)": -35.2, "r²SCAN-D4": -46.5, "LC-ωPBE-D3(BJ)": -30.9, "ωB97M-V in C-PCM": -34.3}, "energy_without_thermal_terms_by_ωB97M-V_kJ_per_mol": -111.0, "centre": "Ga6", "centre's_charge": 1.33, "centre's_neighbours": [{"atoms": "Ga6–N5", "group": "NH₃(Ga), which leaves", "length_ang": 3.857, "bond_order": 0, "charge": -0.79, "hydrogen_bonds_accepted": 0}, {"atoms": "Ga6–O7", "group": "OH₂", "length_ang": 2.055, "bond_order": 0.36, "charge": -0.71, "hydrogen_bonds_accepted": 0}, {"atoms": "Ga6–O8", "group": "OH₂", "length_ang": 1.954, "bond_order": 0.45, "charge": -0.72, "hydrogen_bonds_accepted": 0}, {"atoms": "Ga6–O9", "group": "OH", "length_ang": 1.868, "bond_order": 0.6, "charge": -0.86, "hydrogen_bonds_accepted": 2}, {"atoms": "Ga6–O13", "group": "O(C)", "length_ang": 2.047, "bond_order": 0.41, "charge": -0.62, "hydrogen_bonds_accepted": 0}, {"atoms": "Ga6–O14", "group": "OH", "length_ang": 1.846, "bond_order": 0.69, "charge": -0.94, "hydrogen_bonds_accepted": 0}]}], "barrier": {"at_25_C_kJ_per_mol": {"ωB97M-V": 54.3, "PBE0-D3(BJ)": 52.5, "r²SCAN-D4": 53.5, "LC-ωPBE-D3(BJ)": 58.1, "ωB97M-V in C-PCM": 54.2}, "range_over_the_methods_kJ_per_mol": 5.6, "that_range_as_percent_of_ωB97M-V's_barrier": 10, "by_ωB97M-V_it_runs": "from intermediate 1 to saddle 2", "its_parts_by_ωB97M-V_kJ_per_mol": {"energy_in_a_vacuum": 52.0, "the_continuum": -1.3, "zero_point_energy": -2.8, "thermal_enthalpy": -3.6, "minus_T_times_entropy": 10.1}, "the_same_rise_by_the_structures'_B3LYP-D4_kJ_per_mol": 54.6}, "rates": [{"celsius": 25, "barrier_by_ωB97M-V_kJ_per_mol": 54.3, "log10_of_the_rate_per_second_with_1_mol_per_L_of_etchant": {"ωB97M-V": 3.3, "PBE0-D3(BJ)": 3.6, "r²SCAN-D4": 3.4, "LC-ωPBE-D3(BJ)": 2.6, "ωB97M-V in C-PCM": 3.3}}, {"celsius": 80, "barrier_by_ωB97M-V_kJ_per_mol": 55.8, "log10_of_the_rate_per_second_with_1_mol_per_L_of_etchant": {"ωB97M-V": 4.6, "PBE0-D3(BJ)": 4.9, "r²SCAN-D4": 4.7, "LC-ωPBE-D3(BJ)": 4.0, "ωB97M-V in C-PCM": 4.6}}], "net_reaction": {"about": "That bond's reaction with the neutral reagent, between separate molecules in the continuum with no explicit water, each at 1 mol/L but for water, which is pure. The form of [OH][Ga]([OH])(<-[OH2])[NH][Ga]([OH])([OH])<-[OH2] that is used has NH₂(Ga)(Ga) and OH(Ga) in place of the named form's NH(Ga)(Ga) and OH₂(Ga), since none was found that is clearly lower by ωB97M-V. The form of [NH2][Ga]([OH])([OH])<-[OH2] that is used has NH₃(Ga) and OH(Ga) in place of the named form's NH₂(Ga) and OH₂(Ga), since none was found that is clearly lower by ωB97M-V. Against eight measured equilibria, ωB97M-V's net reactions are 28 kJ/mol (109%) too favourable for the four in which HF replaces a borate's OH, and 6 (47%) off on average for the rest.", "smiles": "CC(=O)O + [OH][Ga]([OH])(<-[OH2])[NH][Ga]([OH])([OH])<-[OH2] >> CC(=O)[O][Ga]([OH])([OH])<-[OH2] + [NH2][Ga]([OH])([OH])<-[OH2]", "free_energy_at_25_C_kJ_per_mol": {"ωB97M-V": -27.1, "PBE0-D3(BJ)": -24.8, "r²SCAN-D4": -26.6, "LC-ωPBE-D3(BJ)": -26.1, "CCSD(T)": -26.8, "ωB97M-V in C-PCM": -23.4}, "energy_without_thermal_terms_by_ωB97M-V_kJ_per_mol": -13.8}, "starts_in_the_search": 10224, "series": ["M(OH)₂(H₂O)–NHM(OH)₂(H₂O), in which what changes is the element M", "Ga(OH)₂(H₂O)–NHGa(OH)₂(H₂O) with each etchant"], "structures_ang": {"the separate cluster": ["O -0.517 -1.581 -1.218", "Ga 0.485 -1.435 0.378", "O -0.716 -1.233 1.777", "O 1.844 -2.663 0.526", "N 1.234 0.393 0.251", "Ga -0.198 1.701 -0.057", "O -0.881 0.864 -1.710", "O -1.450 1.530 1.270", "O 0.253 3.384 -0.599", "H -0.039 -2.058 -1.913", "H -1.351 -1.961 1.838", "H 1.505 -3.556 0.693", "H -1.798 1.090 -1.943", "H 1.934 0.441 -0.496", "H -0.809 -0.175 -1.631", "H -1.407 0.604 1.590", "H 0.181 4.025 0.124", "H 1.729 0.631 1.117"], "the reactants' complex": ["O 0.326 3.163 2.018", "Ga 0.082 1.478 1.290", "O -0.654 0.009 2.197", "O -1.710 2.101 0.526", "N 0.860 1.083 -0.479", "Ga 0.030 -0.209 -1.719", "O 1.477 -1.176 -2.358", "O -0.875 0.800 -3.007", "O -1.299 -1.282 -0.990", "O 0.105 -2.243 1.376", "C 1.375 -2.477 1.141", "C 1.643 -3.779 0.446", "O 2.274 -1.685 1.439", "O -1.514 3.150 -1.910", "O -3.298 0.029 0.117", "O 1.891 0.802 2.253", "H 1.132 3.205 2.551", "H -1.614 -0.057 2.079", "H -1.626 2.570 -0.356", "H -2.370 1.362 0.371", "H 0.911 1.971 -0.990", "H 1.193 -1.981 -2.816", "H -0.347 0.907 -3.812", "H -0.942 -1.821 -0.264", "H -2.589 -0.509 -0.349", "H 1.834 0.793 -0.345", "H 1.042 -4.585 0.891", "H 1.330 -3.672 -0.605", "H 2.711 -4.025 0.481", "H -0.759 3.750 -2.010", "H -1.250 2.311 -2.388", "H 2.689 1.292 1.998", "H -3.999 0.165 -0.538", "H -0.119 -1.290 1.762", "H 2.058 -0.151 2.000"], "saddle 1": ["O 2.744 -1.024 0.261", "Ga 1.835 0.062 1.441", "O 0.444 -0.905 2.314", "O 3.025 0.817 2.622", "N 0.784 1.381 0.420", "Ga -0.620 0.710 -0.788", "O -2.080 1.782 -1.091", "O 0.404 1.248 -2.445", "O -0.705 -1.108 -1.178", "O -3.453 1.088 1.340", "C -2.569 0.454 1.917", "C -2.598 0.155 3.391", "O -1.528 0.001 1.252", "O 2.820 0.235 -2.113", "O -0.869 0.334 -4.621", "O 0.893 -3.045 -0.233", "H 2.201 -1.823 0.072", "H 0.468 -0.822 3.280", "H 0.272 -2.343 -0.575", "H 2.614 1.525 3.141", "H 0.340 2.021 1.087", "H -2.721 1.642 -0.367", "H 3.107 -0.408 -2.778", "H -0.603 -1.232 -2.133", "H -1.803 0.202 -4.390", "H 1.431 1.959 -0.127", "H -2.490 -0.928 3.555", "H -3.530 0.516 3.842", "H -1.737 0.646 3.873", "H -0.032 0.908 -3.275", "H 2.814 -0.263 -1.244", "H 1.329 0.851 -2.411", "H -0.560 -0.544 -4.897", "H -0.682 -0.465 1.847", "H 1.054 -3.628 -0.989"], "intermediate 1": ["O 0.919 -1.143 2.200", "Ga -0.846 -0.622 1.975", "O -0.969 1.238 2.198", "O -1.933 -1.586 3.112", "N -1.330 -0.841 0.074", "Ga -0.510 0.371 -1.246", "O -1.428 0.849 -2.783", "O 1.178 1.219 -0.823", "O -1.393 2.006 -0.294", "O 0.483 -1.154 -2.107", "C 1.697 -1.551 -1.939", "C 2.042 -2.889 -2.542", "O 2.558 -0.890 -1.313", "O -3.703 1.867 -1.753", "O 1.402 2.335 1.493", "O 3.037 0.421 2.589", "H 1.014 -2.093 2.360", "H -1.429 1.507 3.006", "H -3.970 2.689 -2.191", "H -3.000 1.475 -2.333", "H -2.348 -0.735 0.003", "H -2.870 -1.388 2.963", "H 1.883 0.498 -0.913", "H -2.330 2.094 -0.595", "H -1.386 1.867 0.695", "H -1.131 -1.805 -0.209", "H 3.110 -3.112 -2.433", "H 1.760 -2.900 -3.606", "H 1.448 -3.669 -2.038", "H 1.275 1.681 0.086", "H -1.312 0.194 -3.487", "H 0.539 2.022 1.868", "H 2.074 1.762 1.938", "H 3.198 0.502 3.541", "H 2.272 -0.215 2.504"], "saddle 2": ["O 4.171 1.788 0.009", "Ga 2.354 1.652 0.186", "O 2.135 -0.067 1.047", "O 1.611 1.368 -1.586", "N 1.075 2.755 0.991", "Ga -1.361 0.999 0.750", "O -1.960 2.654 1.264", "O -0.256 -0.008 1.866", "O -0.825 0.780 -1.040", "O -2.225 -2.000 1.191", "C -3.187 -1.224 1.036", "C -4.612 -1.715 1.082", "O -3.052 0.048 0.821", "O 2.861 -0.600 -2.796", "O -0.498 -1.955 -1.078", "O 2.127 -2.099 -0.648", "H 4.441 2.667 -0.295", "H 2.230 -0.860 0.439", "H 2.446 -0.932 -3.607", "H 2.057 0.637 -2.118", "H 1.273 2.932 1.978", "H -1.174 3.222 1.299", "H -0.649 -0.901 1.872", "H -1.478 1.141 -1.659", "H 0.624 1.129 -1.468", "H 1.020 3.668 0.535", "H -5.179 -1.137 1.828", "H -5.084 -1.536 0.103", "H -4.655 -2.784 1.323", "H 1.165 -0.108 1.418", "H 2.676 -1.283 -2.106", "H -0.600 -0.981 -1.204", "H -1.028 -2.119 -0.271", "H 2.423 -2.982 -0.381", "H 1.136 -2.153 -0.782"], "the products' complex": ["O -0.492 2.165 2.257", "Ga -0.452 0.362 2.690", "O -0.491 -0.036 4.484", "O -1.818 -0.550 1.800", "N 1.131 -0.430 1.781", "Ga -0.387 1.008 -1.460", "O -1.156 2.449 -0.213", "O -1.750 -0.205 -0.758", "O 1.255 1.193 -0.589", "O -0.750 -2.318 -1.853", "C 0.150 -1.786 -2.555", "C 1.059 -2.645 -3.398", "O 0.361 -0.523 -2.593", "O -0.914 2.005 -2.922", "O -0.570 -2.945 0.984", "O 2.040 2.898 1.344", "H -2.118 2.550 -0.286", "H -0.104 0.674 5.017", "H -0.727 1.526 -3.742", "H -2.689 -0.477 2.217", "H 0.956 -1.417 1.556", "H -1.514 -1.119 -1.114", "H -1.136 -2.207 1.299", "H 1.959 0.787 -1.115", "H 0.419 2.515 2.131", "H 1.279 0.081 0.886", "H 1.170 -2.207 -4.401", "H 0.686 -3.674 -3.469", "H 2.058 -2.654 -2.931", "H -1.820 -0.286 0.254", "H -0.947 2.333 0.783", "H 1.991 -0.372 2.333", "H -0.559 -2.835 0.014", "H 2.080 3.804 1.004", "H 1.796 2.335 0.562"]}, "run_times": ["search by a learned potential (OrbMol-v2) plus a model of solvation (35 atoms): 733 s on 32 vCPUs (AMD EPYC).", "convergence of saddles, with the descents to their ends, by B3LYP-D4 in C-PCM water, in PySCF, 3 runs (35 atoms): 219 to 1,912 s each on 16 vCPUs (AMD EPYC).", "relaxation of the lowest candidates by B3LYP-D4 in C-PCM water, in PySCF, 6 runs (35 atoms): 399 to 1,476 s each on 16 vCPUs (AMD EPYC, Intel Xeon).", "search by a learned potential (OrbMol-v2) plus a model of solvation, 12 runs (11 to 35 atoms): 32 to 1,818 s each on 16 vCPUs (AMD EPYC, Intel Xeon).", "vibrations by B3LYP-D4 in C-PCM water, in PySCF, 8 runs (35 atoms): 1,144 to 2,306 s each on 32 vCPUs (AMD EPYC, Intel Xeon).", "def2-TZVPD single points in PySCF, in four functionals in SMD water, and in ωB97M-V also in C-PCM and a vacuum, 8 runs (35 atoms): 1,361 to 2,045 s each on 8 vCPUs (AMD EPYC, Intel Xeon).", "relaxation of the lowest candidates by B3LYP-D4 in C-PCM water, in PySCF (18 atoms): 242 s on 8 vCPUs (Intel Xeon).", "vibrations by B3LYP-D4 in C-PCM water, in PySCF, 4 runs (15 to 18 atoms): 131 to 504 s each on 16 vCPUs (AMD EPYC).", "relaxation of the lowest candidates by B3LYP-D4 in C-PCM water, in PySCF, 5 runs (8 to 17 atoms): 30 to 272 s each on 4 vCPUs (AMD EPYC, Intel Xeon).", "search by a learned potential (OrbMol-v2) plus a model of solvation (8 atoms): 22 s on 4 vCPUs (AMD EPYC).", "vibrations by B3LYP-D4 in C-PCM water, in PySCF, 2 runs (8 to 11 atoms): 50 to 186 s each on 4 vCPUs (AMD EPYC).", "def2-TZVPD single points in PySCF, in four functionals in SMD water, and in ωB97M-V also in C-PCM and a vacuum, 6 runs (8 to 18 atoms): 44 to 418 s each on 4 vCPUs (AMD EPYC)."]}